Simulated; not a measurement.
{"formula": "Sc3In3ZrSe8", "space_group": "R-3m", "property": "point defect", "of": {"defect": "Zr vacancy"}, "method": {"name": "r²SCAN+rVV10 supercell at one k-point, searched from several starting structures in PBEsol, corrected for its size, and set against HSE06's band edges", "program": "VASP 6.6.1, with our DFT code for the band edges and the permittivity, and pydefect 0.10.1 for the correction", "known_error": "This sort of defect wasn't checked systematically, but donors' levels deeper than 0.1 eV were 0.4 eV from measured ones on average, and anion vacancies' 0.6 eV; formation energies were 0.5 eV off for Schottky and Frenkel pairs, nearly all in halides, and a like calculation of neutral oxygen vacancies was 0.8 eV off; those tests had no host whose gap r²SCAN closes."}, "notes": ["Charges from +2 to −4 were calculated, in a supercell of 60 atoms whose images lie 11.7 Å apart. There, at one mean-value k-point, away from Γ, VASP relaxed 26 defect structures with PBEsol, and then, with r²SCAN+rVV10, the best at each charge that the defect held. A relaxation stops, often at its first step in the second functional, once it is predicted to gain under 4 meV more in the first or 8 meV in the second, and that gain is counted. One that runs out of steps may have up to 50 meV left. The size correction (after Kumagai and Oba) uses a static permittivity of 26 to 39 by axis, from our DFT code's perturbation theory with r²SCAN. That functional gives this crystal next to no gap, so the permittivity is a rough one, from a coarse k-mesh that avoids the points of high symmetry, and with the response to a field in HSE06.", "At a charge of −2 or above, the vacancy's holes can bond the anions around it in many ways. So further starting structures brought those anions together, or moved one towards the empty site. The most promising new structures, if any, were also relaxed in r²SCAN+rVV10, and count where it finds them clearly lower. A still lower one isn't ruled out."], "caution": "Some of these results are doubtful; see the notes after them.", "structure": {"cell": {"a": 7.719, "c": 22.773}, "sites": [["Sc", "9d", 0.5, 0, 0.5], ["In", "9e", 0.5, 0, 0], ["Zr", "3b", 0, 0, 0.5], ["Se", "6c", 0, 0, 0.2335], ["Se", "18h", 0.1662, 0.8338, 0.568]], "relaxed_in": "r²SCAN+rVV10", "starting_structure": "a calculated one from the Alexandria database"}, "values": {"host_band_gap_eV": 0.29, "stable_charges": [0, -1, -2, -3, -4], "further_charges_may_be_stable": true, "transition_levels": [{"charges": "0/-1", "above_valence_band_eV": 0.0, "below_conduction_band_eV": 0.29, "kind": "shallow acceptor"}, {"charges": "-1/-2", "above_valence_band_eV": 0.01, "below_conduction_band_eV": 0.28, "kind": "shallow acceptor"}, {"charges": "-2/-3", "above_valence_band_eV": 0.03, "below_conduction_band_eV": 0.26, "kind": "shallow acceptor"}, {"charges": "-3/-4", "above_valence_band_eV": 0.06, "below_conduction_band_eV": 0.24, "kind": "shallow acceptor"}], "formation_energy_with_fermi_level_at_valence_band_top_eV": {"0": 2.1, "-1": 2.1, "-2": 2.12, "-3": 2.15, "-4": 2.21}, "formation_energy_with_fermi_level_in_mid_gap_eV": 1.62, "growth_for_these_energies": {"favours_the_defect": "most", "chemical_potentials_from_elements_at_0_K_eV": {"Zr": -2.09}, "in_equilibrium_with": ["the phases into which the crystal would decompose, in its place", "elemental In", "solid InSe from the Materials Project", "solid ZrSe₂ from the Materials Project"]}}, "ground_state": {"method": "r²SCAN+rVV10", "program": "our DFT code", "energy_above_hull_meV_per_atom": 26, "magnetic_order": "none"}, "notes_on_the_results": {"notes": ["Aligned by the mean electrostatic potential, HSE06's valence-band top lies 0.07 eV below r²SCAN+rVV10's, and its conduction-band bottom 0.24 eV above r²SCAN+rVV10's, whose bands overlap by 0.02 eV with the supercell's settings. Since its bands meet or nearly do, r²SCAN+rVV10's edges needn't be the same states as HSE06's, so whatever rests on them is rough. Unless it is said below, a deep level stays put while those edges move, so its depth changes by that edge's shift.", "The level (0/−1) is shallow: no deeper state of its hole was found by a search that began in PBEsol, and a hydrogen-like model with a calculated band mass of 0.22 free-electron masses binds it by under 0.01 eV. The level (−1/−2) is shallow: no deeper state of its hole was found by a search that began in PBEsol, and a hydrogen-like model with a calculated band mass of 0.22 free-electron masses binds it by roughly 0.014 eV. The level (−2/−3) is shallow: no deeper state of its hole was found by a search that began in PBEsol, and a hydrogen-like model with a calculated band mass of 0.22 free-electron masses binds it by roughly 0.031 eV. The level (−3/−4) is shallow: no deeper state of its hole was found by a search that began in PBEsol, and a hydrogen-like model with a calculated band mass of 0.22 free-electron masses binds it by roughly 0.055 eV.", "At a charge of −4, its 6 nearest Se (at first 2.71 Å away) move about 0.2 Å outwards.", "These energies put the crystal 26 meV per atom above its competing phases of other formulas, which is within the functional's error, so it is taken as level with them, which narrows the chemical potentials' range or fixes them.", "With the Fermi level at the conduction-band bottom, Sc on Zr's site and a distant vacancy of Sc together cost 1.1 eV less, so there this vacancy may turn into such a pair.", "The size correction reaches 1.7 eV, so the energy at a charge of −4 is less sure. With so narrow a gap in r²SCAN the bands are far from parabolic, so the band mass is rough, and so is a shallow level's depth.", "The remaining notes are on the crystal's structure and ground state.", "The ground state's bands, in r²SCAN+rVV10, touch or overlap only slightly, and that functional can close a real gap."]}, "run_times": {"this_property": ["Our DFT code, r²SCAN single point, 2 runs (15 atoms): 10 s (25 k-points) and 17 s (100 k-points) on 4 vCPUs (AMD EPYC).", "Our DFT code, r²SCAN single point (15 atoms, 245 k-points): 9 s on 16 vCPUs (AMD EPYC).", "Our DFT code, r²SCAN single point with band energies, 2 runs (15 atoms, 4×4×4 k-mesh): 11 s (bands at 51 k-points) and 30 s (bands at 249 k-points) on 16 vCPUs (AMD EPYC).", "Our DFT code, r²SCAN single point with band energies, 2 runs (15 atoms, 4×4×4 k-mesh): 16 s (bands at 7 k-points) and 23 s (bands at 17 k-points) on 4 vCPUs (AMD EPYC).", "Our DFT code, HSE06 single point with band energies, 2 runs (15 atoms, 50 k-points): 2.0 min (bands at 1 k-point) and 4.1 min (bands at 3 k-points) on 16 vCPUs.", "Our DFT code, r²SCAN single point with band energies (15 atoms, 4×4×4 k-mesh, bands at 4 k-points): 20 s on 4 vCPUs (Intel Xeon).", "Our DFT code, r²SCAN DFPT permittivity and Born charges with their ground state (15 atoms, 25 k-points): 6.4 min on 16 vCPUs (Intel Xeon).", "Our DFT code, HSE06 DFPT permittivity and Born charges with their ground state (15 atoms, 25 k-points): 63 min on 32 vCPUs (Intel Xeon).", "Our DFT code, r²SCAN DFPT Γ-point phonons with their ground state (15 atoms, 25 k-points): 32 min on 16 vCPUs (Intel Xeon).", "pydefect, finite-size charge corrections, 22 runs: 1 to 3 s each on 4 vCPUs (AMD EPYC), summing to 55 s.", "Its runs, timed or not, include those on the perfect crystal, and any on an element, but not those behind its hull of competing phases."]}}